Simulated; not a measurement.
{"formula": "Rb2IrH7", "space_group": "C2/c", "property": "spin–orbit splittings at the band edges", "method": {"name": "r²SCAN with spin–orbit coupling", "program": "dft", "known_error": "In our tests on 11 semiconductors with no atom heavier than tellurium, r²SCAN's split-off energies were typically 5% under the measured ones (in Carrier and Wei, arXiv:cond-mat/0403409), while its gaps are usually too narrow, and its spin splittings have had only one test against measurement (Sakano et al., arXiv:1205.3005)."}, "notes": ["The bands, and so the gap, were made self-consistent with spin–orbit coupling, with no atom moved.", "The crystal has an inversion, which with time reversal keeps every level twofold, so no band's spins are split.", "Coordinates of k are in the reciprocal axes of the conventional cell.", "The remaining notes are on the crystal's structure and ground state.", "The gap in r²SCAN is typically 20 to 30% too narrow, by our tests.", "With spin–orbit coupling a gap in r²SCAN is usually too narrow, so it needn't be nearer the real one than the gap without."], "structure": {"cell": {"a": 13.287, "b": 5.369, "c": 10.634, "beta": 127.02}, "sites": [["Rb", "8f", 0.1575, 0.0005, 0.0531], ["Ir", "4e", 0, 0.4964, 0.25], ["H", "4e", 0, 0.7969, 0.25], ["H", "8f", 0.0604, 0.2534, 0.2239], ["H", "8f", 0.0788, 0.4002, 0.6887], ["H", "8f", 0.1259, 0.4971, 0.4386]], "relaxed_in": "r²SCAN", "starting_structure": "a guess, made by putting other elements into another crystal's structure, and relaxing or resizing it with learned potentials"}, "values": {"r²SCAN_gap_without_the_coupling_eV": 4.31, "r²SCAN_gap_with_the_coupling_eV": 4.15, "valence_top_at": "zone-boundary point k = (1, 0, 0)", "conduction_bottom_at": "Γ", "valence_spin_splitting_meV": 0, "valence_spin_splitting_coefficient_α_eV_Å": 0, "conduction_spin_splitting_meV": 0, "conduction_spin_splitting_coefficient_α_eV_Å": 0}, "ground_state": {"method": "r²SCAN", "program": "dft", "energy_above_hull_meV_per_atom": 8, "magnetic_order": "none"}, "notes_on_the_results": {"notes": ["Without the coupling, the valence edge at the zone-boundary point k = (1, 0, 0) has three levels within 116 meV. With it, the second pair of levels there lies 87 meV lower than the first, and the third 366 meV lower. The closest fit to one threefold level has a split-off energy of 311 meV. That doesn't count as a value, since without the coupling another level lies only 26 meV beyond them, and may be among those pairs.", "Without the coupling, the conduction edge isn't a threefold level that lies clear of the other bands, so it gets no split-off energy.", "The remaining notes are on the crystal's structure and ground state.", "The crystal lies 8 meV per atom above another structure of this formula, one from our own calculations in space group P2_1."]}, "run_times": {"this_property": ["r²SCAN+SOC single point with band energies (20 atoms, 45 k-points, with a search for the band edges over many further k-points): 15 s on 16 vCPUs (Intel Xeon)."]}}